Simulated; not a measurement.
{"formula": "La4InAl3", "space_group": "R-3m", "property": "plasma frequency and Fermi velocity", "method": {"name": "r²SCAN", "program": "The DFT code and BoltzTraP2 26.3.1", "known_error": "In our tests on 28 metals, its plasma frequencies missed the measured ones by 13% in the median and were mostly too high, most of all in the magnets Fe and FeSn, at 1.7 and 2.6 times the measured."}, "notes": ["BoltzTraP2 interpolated the bands from 290 irreducible k-points. The sums over the Fermi surface are at 300 K, without spin–orbit coupling. The plasma frequency is Drude's, unscreened. All electrons are taken to have one mean free path λ, which isn't calculated. Correlations that make electrons heavier are left out."], "values": {"plasma_frequency_eV": 3.12, "rms_fermi_velocity_1e5_m_per_s": 5.84, "resistivity_times_mean_free_path_1e-16_ohm_m2": 34.2, "lowest_plasma_frequency_eV": 2.96, "highest_plasma_frequency_eV": 3.2, "resistivity_times_mean_free_path_along_best_axis_1e-16_ohm_m2": 32.9, "resistivity_times_mean_free_path_along_worst_axis_1e-16_ohm_m2": 36.9}, "structure": {"cell": {"a": 5.447, "c": 26.709}, "sites": [["La", "6c", 0, 0, 0.1276], ["La", "6c", 0, 0, 0.3777], ["In", "3a", 0, 0, 0], ["Al", "3b", 0, 0, 0.5], ["Al", "6c", 0, 0, 0.2514]], "relaxed_in": "r²SCAN", "starting_structure": "a calculated one from the Alexandria database"}, "ground_state": {"method": "r²SCAN", "program": "dft", "energy_above_hull_meV_per_atom": 76, "magnetic_order": "none"}, "notes_on_the_results": {"notes": ["The plasma frequency is 3.20 eV in the ab plane and 2.96 along c, with a root mean square of 3.12. On their own k-mesh, these sums have 0.31 states per eV and atom at the Fermi level.", "The resistivity times λ is 32.9 × 10⁻¹⁶ Ω m² in the ab plane and 36.9 along c, with a harmonic mean of 34.2."]}, "run_times": {"this_property": ["r²SCAN single point with band energies, 2 runs (8 atoms, 196 k-points): 13 s (bands at 48 k-points) and 19 s (bands at 98 k-points) on 4 vCPUs (AMD EPYC).", "r²SCAN single point with band energies, 3 runs (8 atoms, 196 k-points): from 11 s (bands at 290 k-points) to 17 s (bands at 320 k-points) on 16 vCPUs (AMD EPYC), summing to 40 s.", "BoltzTraP2, band interpolation and Boltzmann transport, 3 runs (8 atoms, 6 bands): from 6 s (290 irreducible k-points) to 7 s (98 irreducible k-points) on 4 vCPUs (AMD EPYC), summing to 20 s.", "Together these used 14 vCPU-minutes."]}}